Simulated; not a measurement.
{"formula": "TlNiPu2S4", "space_group": "Cmcm", "property": "magnetic ground state among collinear orders", "method": {"name": "r²SCAN", "program": "dft", "known_error": "On compounds of Ce, Yb and the actinides in our tests, it told rightly whether a magnet has a net moment or is an antiferromagnet in 29 of 41, and gave moments to 30 of 43 that have no magnetic order."}, "notes": ["The moments are spins alone, and a site's is that within a sphere whose radius is about 0.4 of its atom's shortest bond.", "A label such as S1 counts that element's sites, in the structure's order.", "The values with spin–orbit coupling rest on a further run, with no atom moved and the spins started along c. All the others leave it out. A small change in an actinide's spin doesn't show that the coupling matters little.", "A partly filled 5f shell has several states in r²SCAN, and a calculation can end in one that is up to 0.1 eV per atom above the lowest, with another gap and another ranking of the magnetic orders. In our tests, r²SCAN's volumes for metals with moments on plutonium ran from 6% too small to 10% too large.", "The moments on plutonium are the spins alone, without the orbital moment, which opposes the spin and is usually as large or larger. The real moments on plutonium, and their order, may be quite different, and in many such metals they vanish. With five 5f electrons plutonium's real moment is about 1 μB at most, and with six it is zero, so a larger spin here doesn't mean a larger real moment.", "Plain r²SCAN's moments in the antiferromagnetic metals that we tested were about right where the measured ones are large, but 1 to 2 μB too high where those are about 2 μB or less. Plain r²SCAN also gives moments, small or large, to many metals that have no magnetic order.", "DFT can miss strong correlation in the 5f bands of plutonium, so the real states at the Fermi level may be quite different.", "Without a U, r²SCAN can turn an insulating sulfide or selenide with moments into a metal, as r²SCAN did GaV₄S₈ in our tests, though most such metals had no gap in HSE06 either."], "caution": "Some of these results are doubtful; see the notes after them.", "values": {"magnetic_order": "antiferromagnetic", "kind_of_order_is_decided_in_this_method": true, "net_moment_μB_per_formula_unit": 0.0, "site_moments_μB": {"Ni": [0.82, -0.82], "Pu": [4.68, -4.68], "S1": [0.08, -0.08], "S2": [0.11, -0.11], "S3": [0.05, -0.05]}, "with_spin_orbit": {"sizes_of_spin_moments_μB": {"Ni": 0.78, "Pu": 4.48}}, "without_it_on_the_same_k_points": {"sizes_of_spin_moments_μB": {"Ni": 0.82, "Pu": 4.68}}, "list_of_orders": [{"order": "the ground state's order (spins opposed in all of the Ni–Pu pairs at 3.31 Å, none of the Pu–Pu pairs at 4.05 Å, all at 4.11 Å, none of the Ni–Pu pairs at 5.07 Å, none of the Pu–Pu pairs at 5.21 Å and none at 5.69 Å)", "energy_meV_per_magnetic_atom": -18.6}, {"order": "Ni opposed to Pu (spins opposed in all of the Ni–Pu pairs at 3.31 Å, none of the Pu–Pu pairs at 4.05 Å, none at 4.11 Å, all of the Ni–Pu pairs at 5.07 Å, none of the Pu–Pu pairs at 5.21 Å and none at 5.69 Å) with another filling of the orbitals", "energy_meV_per_magnetic_atom": -17.7}, {"order": "spins opposed in all of the Ni–Pu pairs at 3.31 Å, all of the Pu–Pu pairs at 4.05 Å, none at 4.11 Å, all of the Ni–Pu pairs at 5.07 Å, none of the Pu–Pu pairs at 5.21 Å and all at 5.69 Å", "energy_meV_per_magnetic_atom": -10.4}, {"order": "Ni opposed to Pu (spins opposed in all of the Ni–Pu pairs at 3.31 Å, none of the Pu–Pu pairs at 4.05 Å, none at 4.11 Å, all of the Ni–Pu pairs at 5.07 Å, none of the Pu–Pu pairs at 5.21 Å and none at 5.69 Å)", "energy_meV_per_magnetic_atom": -3.8}]}, "structure": {"cell": {"a": 3.982, "b": 13.968, "c": 13.562}, "sites": [["Tl", "4c", 0, 0.1048, 0.25], ["Ni", "4c", 0, 0.8395, 0.25], ["Pu", "8f", 0, 0.3662, 0.0582], ["S", "4a", 0, 0, 0], ["S", "4c", 0, 0.4206, 0.25], ["S", "8f", 0, 0.2583, 0.6158]], "relaxed_in": "r²SCAN", "starting_structure": "a calculated one from the Alexandria database"}, "ground_state": {"method": "r²SCAN", "program": "dft", "energy_above_hull_meV_per_atom": 23}, "notes_on_the_results": {"notes": ["By their coarse meshes of k-points, the list's energies can be several meV off.", "Spins are opposed in all of the Ni–Pu pairs at 3.30 Å and in none of the Ni–Ni pairs at 3.98 Å. The spins form alternating (100) layers, 2.0 Å apart. The pairs that S bridges at over 140° are Ni–S–Pu at 5.07 Å (176°), all parallel; and Pu–S–Pu at 5.20 Å (147°) and 5.68 Å (180°), all parallel.", "This is the lowest state found from 19 collinear starts. The list's distances and energies, per Ni or Pu atom, are from rougher runs with fewer k-points, on the structure relaxed from parallel spins. With the two compared states relaxed and with the full k-points, this state lies 13.4 meV per Ni or Pu atom below the state that parallel spins led to. Some spins of a parallel start turned over by themselves, so there is no relaxed parallel state to compare with. The list leaves out further states, from −9.3 up.", "Spin–orbit coupling takes the ground state's density of states at the Fermi level from 0.34 to 0.53 per eV per atom. So large a change may come from a sharp peak, and is then unreliable."]}}